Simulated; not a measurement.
{"property": "core-level binding energies and their shifts (XPS)", "surface": "bare NiSi(010), in the setting Pnma, whose b is the shortest axis", "species": "W(CO)6 (hexacarbonyltungsten), adsorbed whole. 2 of its C are each bonded to 1 Ni of the surface; 1 of its C is bonded to 1 Si of the surface; 2 of its O are each bonded to 1 Si of the surface. Within the slab 2 Ni–Si bonds opened.", "structure_from": "r²SCAN+rVV10 in our DFT code relaxed it, after a search with a learned potential. It's the lowest structure found in which the adsorbate stays whole, and its reactions, which may lead lower, weren't searched for. In that functional it lies at -1.85 eV from the clean slab and the free adsorbate.", "series": ["Core levels after adsorption of the metal carbonyls on bare NiSi(010), in the setting Pnma, whose b is the shortest axis, changing the metal", "Core levels after adsorption of compounds of W on bare NiSi(010), in the setting Pnma, whose b is the shortest axis, changing the ligands", "Core levels after adsorption of W(CO)6 on bare silicides and aluminides, changing the compound"], "slab": "The slab was cut from the bulk crystal, with 5 atomic layers. The lowest 2 are held at the bulk's places. Here its cell has 40 Ni, 40 Si, W, 6 C and 6 O in all, on 1.13 nm², which makes 0.89 of the added species per nm². This five-layer slab takes a (1×2) distortion of up to 0.5 Å, which is calculated and not a measured one, and an adsorbate can change it. The clean face is metastable, as a rearranged form of a slab of 80 atoms lies about 0.1 eV lower in r²SCAN+rVV10.", "definition": "A binding energy is the energy that takes one electron out of that atom's core shell, with the other electrons relaxed and the nuclei held, as in the main line of an X-ray photoelectron spectrum (XPS). It counts from the Fermi level. For a shift from a gas, the clean face's work function is added. A shift is this line less the other, so that a positive one is a higher binding energy. Its initial-state part is the change in the depth of the shell's Kohn–Sham level without a hole, and its final-state part is the rest, which is negative where the hole is better screened. Satellites, multiplets and vibrations are left out.", "method": "Plane-wave PAW DFT in VASP 6.6.1, in r²SCAN, RPBE and PBEsol, all on that one structure, with a cutoff of 450 eV, real-space projectors, Gaussian smearing of 0.15 eV, a shifted 3×3 mesh, and the Coulomb kernel cut off across the vacuum. The PAW files are Ni, Si_GW, W_sv_GW, C and O. Each energy is the difference of two self-consistent total energies, with and without the hole (ΔSCF). The hole is spherical and has no spin, and the rest of the core is frozen. The runs have no spin. The electron goes to the Fermi level. Our own classical correction, for a charge and its mirror image with the calculated dipole, takes out the repulsion of the hole's periodic images. Charges are Bader's, from critic2, and count the hole's own. They're only a rough guide to a shift, since a hole makes its atom's basin swell, and the border between two atoms of one element moves easily. So a species' gain of Bader electrons overstates what the hole draws from the slab, most of all where its atom is bonded to the surface. A bond here is a distance within about 0.4 Å of the sum of two covalent radii.", "scale": "The calculation gives only differences, so each functional is made to match one measured line of each element, which no shift depends on: W 4f7/2 at 31.4 eV from the Fermi level in tungsten (as given by the X-Ray Data Booklet); O 1s at 539.9 eV in H2O gas (as given by Ozaki et al., 2016); C 1s at 290.84 eV in CH4 gas (as given by Wang and Chong, 2025); Ni 2p3/2 at 852.8 eV from the Fermi level in NiAl (as given by Hsu et al., 1988); Si 2p3/2 at 107.1 eV in SiH4 gas (our estimate from the 107.3 eV that Ozaki et al., 2016 give for Si 2p, which we take for the doublet's centre).", "known_errors": "Our lab check was on faces of metals, clean and with atoms or small molecules. r²SCAN missed 19 measured shifts of the substrate's own top atoms by 0.07 eV on average, or 20% of their mean size (RPBE by 0.06 eV and PBEsol by 0.06 eV), and by 0.1 at most, and had the right sign in 15 of the 15 of 0.2 eV or more. It missed 34 binding energies by 0.20 eV on average, or 0.05% (RPBE by 0.26 eV and PBEsol by 0.27 eV), and by 0.7 at most. In a change of those from one species or surface to another it missed by 0.29 eV, or 23% of the changes' mean size. That met our own marks. It had no case like this one, with such a species on this sort of substrate, so these values' errors may be larger. A transition metal's own line in a compound is less sure: r²SCAN missed 6 measured shifts of Ti, Cr, Fe and Co between gases by 0.45 eV on average, or 18% (HSE06 by 0.30 eV). The scale of W and Ni is set in a metallic crystal, and carries over to other materials less well. On such scales r²SCAN's binding energies of gases were off from measurements by -0.1 to +0.1 eV for Sn, -1.2 to -0.3 eV for Ti, -1.1 to -0.3 eV for Cr, +0.3 to +0.4 eV for Fe and +0.2 to +0.9 eV for Co (at most 0.3%), and no other element was tested. A distance between such a line and another element's has that error too, and shifts between like compounds should be surer. On the molecules by which we chose the PAW files, r²SCAN's shifts differed on average from those of all-electron PySCF, whose whole core relaxes, by 0.07 eV for W (1%; 4 molecules; 0.03 eV in the final-state part alone), 0.03 eV for O (2%; 8 molecules; 0.05 eV in the final-state part alone), 0.05 eV for C (1%; 10 molecules; 0.03 eV in the final-state part alone), 0.08 eV for Ni (8%; 3 molecules; 0.23 eV in the final-state part alone) and 0.18 eV for Si (7%; 6 molecules; 0.11 eV in the final-state part alone). In tests on Al, Cu or Ru, a line moved by 0.02 eV on average and 0.07 at most with the holes twice as far apart, at the same coverage (6 holes, in PBEsol); by 0.01 eV on average and 0.02 at most with a finer k-mesh (6 holes, in PBEsol); by 0.04 eV on average and 0.14 at most with a cutoff of 600 eV and exact projectors (6 holes, in r²SCAN). At the top of a tall species the holes' distance moved one by 0.11 eV. No thicker slab of a metal was tested. No shift of a surface species from a free molecule was checked against measurements, and such a one also has the error of the face's vacuum level. The lines are for this coverage, and include the field of the species in the other cells. In three PBEsol tests outside metals, a quarter of the coverage moved a line by 0.14 to 0.37 eV, or 14 to 27% of the species' change to the vacuum level. A line also depends on its structure: bonds 0.02 Å shorter moved one molecule's Hf 4f by 0.22 eV.", "substrate": {"about": "Its own lines are of a hole in a supercell of 96 atoms of the bulk crystal, at the slab's calculated lattice. The scales' crystals have lattices of their own, so even a pure metal's line can differ a little from the one that sets its scale.", "binding_energy_eV": {"Ni 2p3/2": {"r²SCAN": 853.74, "RPBE": 853.68, "PBEsol": 853.66}, "Si 2p3/2": {"r²SCAN": 99.57, "RPBE": 99.68, "PBEsol": 99.77}}, "clean_face's_work_function_eV": {"r²SCAN": 4.72, "RPBE": 4.54, "PBEsol": 4.73}, "work_function_with_the_species_in_r²SCAN_eV": 5.15}, "lines": [{"line": "W 4f7/2", "atom": "W1", "which_is": "W in W(CO)6, bonded to 6 C", "atoms_like_it_with_itself": 1, "bond_lengths_ang": {"C": [1.99, 2.03, 2.04, 2.06, 2.17, 2.36]}, "height_over_the_clean_face's_outermost_heavy_atom_ang": 2.5, "binding_energy_eV": {"r²SCAN": 31.22, "RPBE": 31.23, "PBEsol": 31.2}, "in_r²SCAN": {"bader_charge_without_and_with_the_hole_e": [1.54, 1.21], "species'_gain_of_bader_electrons_with_the_hole": 0.86, "correction_for_the_hole's_images_already_included_eV": -0.02}}, {"line": "O 1s", "atom": "O2", "which_is": "O in W(CO)6, bonded to C, and to Si of the surface", "atoms_like_it_with_itself": 1, "bond_lengths_ang": {"C": [1.3], "surface Si": [1.81]}, "height_over_the_clean_face's_outermost_heavy_atom_ang": 1.5, "binding_energy_eV": {"r²SCAN": 531.82, "RPBE": 531.78, "PBEsol": 531.93}, "in_r²SCAN": {"bader_charge_without_and_with_the_hole_e": [-1.34, -0.85], "species'_gain_of_bader_electrons_with_the_hole": 0.75, "correction_for_the_hole's_images_already_included_eV": 0.0}}, {"line": "O 1s", "atom": "O3", "which_is": "O in W(CO)6, bonded to C, and to Si of the surface", "atoms_like_it_with_itself": 1, "bond_lengths_ang": {"C": [1.27], "surface Si": [1.78]}, "height_over_the_clean_face's_outermost_heavy_atom_ang": 1.5, "binding_energy_eV": {"r²SCAN": 532.41, "RPBE": 532.34, "PBEsol": 532.5}, "in_r²SCAN": {"bader_charge_without_and_with_the_hole_e": [-1.39, -0.86], "species'_gain_of_bader_electrons_with_the_hole": 0.7, "correction_for_the_hole's_images_already_included_eV": 0.0}}, {"line": "C 1s", "atom": "C4", "which_is": "C in W(CO)6, bonded to O and W, and to Si of the surface", "atoms_like_it_with_itself": 1, "bond_lengths_ang": {"O": [1.3], "W": [2.17], "surface Si": [1.85]}, "height_over_the_clean_face's_outermost_heavy_atom_ang": 1.5, "binding_energy_eV": {"r²SCAN": 284.32, "RPBE": 284.31, "PBEsol": 284.53}, "in_r²SCAN": {"bader_charge_without_and_with_the_hole_e": [-0.26, -0.76], "species'_gain_of_bader_electrons_with_the_hole": 1.0, "correction_for_the_hole's_images_already_included_eV": 0.0}}, {"line": "C 1s", "atom": "C5", "which_is": "C in W(CO)6, bonded to O and W, and to Ni of the surface", "atoms_like_it_with_itself": 2, "bond_lengths_ang": {"O": [1.16], "W": [2.36], "surface Ni": [1.88]}, "height_over_the_clean_face's_outermost_heavy_atom_ang": 2.0, "binding_energy_eV": {"r²SCAN": 285.77, "RPBE": 285.66, "PBEsol": 285.88}, "in_r²SCAN": {"bader_charge_without_and_with_the_hole_e": [0.78, 0.1], "species'_gain_of_bader_electrons_with_the_hole": 0.99, "range_of_the_like_atoms'_initial-state_shifts_from_this_one_eV": [0.0, 0.14], "correction_for_the_hole's_images_already_included_eV": 0.0}}, {"line": "O 1s", "atom": "O6", "which_is": "O in W(CO)6, bonded to C", "atoms_like_it_with_itself": 4, "bond_lengths_ang": {"C": [1.15]}, "height_over_the_clean_face's_outermost_heavy_atom_ang": 3.8, "binding_energy_eV": {"r²SCAN": 532.36, "RPBE": 532.3, "PBEsol": 532.38}, "in_r²SCAN": {"bader_charge_without_and_with_the_hole_e": [-1.14, -0.72], "species'_gain_of_bader_electrons_with_the_hole": 0.78, "range_of_the_like_atoms'_initial-state_shifts_from_this_one_eV": [-0.24, 0.47], "correction_for_the_hole's_images_already_included_eV": -0.03}}, {"line": "C 1s", "atom": "C7", "which_is": "C in W(CO)6, bonded to O and W", "atoms_like_it_with_itself": 3, "bond_lengths_ang": {"O": [1.14], "W": [2.03]}, "height_over_the_clean_face's_outermost_heavy_atom_ang": 3.8, "binding_energy_eV": {"r²SCAN": 285.94, "RPBE": 285.77, "PBEsol": 285.99}, "in_r²SCAN": {"bader_charge_without_and_with_the_hole_e": [0.89, 0.24], "species'_gain_of_bader_electrons_with_the_hole": 0.86, "range_of_the_like_atoms'_initial-state_shifts_from_this_one_eV": [-0.17, 0.22], "correction_for_the_hole's_images_already_included_eV": -0.01}}, {"line": "Ni 2p3/2", "atom": "Ni8", "which_is": "surface Ni bonded to 4 Si, and to C of the species", "atoms_like_it_with_itself": 2, "bond_lengths_ang": {"Si": [2.32, 2.33, 2.38, 2.47], "species C": [1.88]}, "height_over_the_clean_face's_outermost_heavy_atom_ang": 0.3, "binding_energy_eV": {"r²SCAN": 853.38, "RPBE": 853.35, "PBEsol": 853.34}, "shifts": [{"from": "the substrate's own line", "eV": {"r²SCAN": -0.36, "RPBE": -0.33, "PBEsol": -0.33}, "initial-state_part_in_r²SCAN_eV": -0.37, "final-state_part_in_r²SCAN_eV": 0.01}], "in_r²SCAN": {"bader_charge_without_and_with_the_hole_e": [-0.18, 0.11], "range_of_the_like_atoms'_initial-state_shifts_from_this_one_eV": [0.0, 0.32], "correction_for_the_hole's_images_already_included_eV": 0.0}}, {"line": "Si 2p3/2", "atom": "Si9", "which_is": "surface Si bonded to 4 Ni and Si, and to C of the species", "atoms_like_it_with_itself": 1, "bond_lengths_ang": {"Ni": [2.28, 2.32, 2.32, 2.38], "Si": [2.51], "species C": [1.85]}, "height_over_the_clean_face's_outermost_heavy_atom_ang": -0.1, "binding_energy_eV": {"r²SCAN": 99.38, "RPBE": 99.47, "PBEsol": 99.56}, "shifts": [{"from": "the substrate's own line", "eV": {"r²SCAN": -0.19, "RPBE": -0.21, "PBEsol": -0.2}, "initial-state_part_in_r²SCAN_eV": -0.35, "final-state_part_in_r²SCAN_eV": 0.16}], "in_r²SCAN": {"bader_charge_without_and_with_the_hole_e": [1.04, 0.16], "correction_for_the_hole's_images_already_included_eV": 0.0}}, {"line": "Si 2p3/2", "atom": "Si10", "which_is": "surface Si bonded to 4 Ni and Si, and to O of the species", "atoms_like_it_with_itself": 1, "bond_lengths_ang": {"Ni": [2.24, 2.24, 2.32, 2.35], "Si": [2.61], "species O": [1.78]}, "height_over_the_clean_face's_outermost_heavy_atom_ang": 0.0, "binding_energy_eV": {"r²SCAN": 99.92, "RPBE": 99.98, "PBEsol": 100.06}, "shifts": [{"from": "the substrate's own line", "eV": {"r²SCAN": 0.35, "RPBE": 0.3, "PBEsol": 0.3}, "initial-state_part_in_r²SCAN_eV": 0.26, "final-state_part_in_r²SCAN_eV": 0.09}], "in_r²SCAN": {"bader_charge_without_and_with_the_hole_e": [1.06, 0.33], "correction_for_the_hole's_images_already_included_eV": 0.0}}, {"line": "Si 2p3/2", "atom": "Si11", "which_is": "surface Si bonded to 4 Ni, and to O of the species", "atoms_like_it_with_itself": 1, "bond_lengths_ang": {"Ni": [2.24, 2.34, 2.35, 2.36], "species O": [1.81]}, "height_over_the_clean_face's_outermost_heavy_atom_ang": 0.1, "binding_energy_eV": {"r²SCAN": 99.73, "RPBE": 99.8, "PBEsol": 99.89}, "shifts": [{"from": "the substrate's own line", "eV": {"r²SCAN": 0.16, "RPBE": 0.12, "PBEsol": 0.13}, "initial-state_part_in_r²SCAN_eV": 0.17, "final-state_part_in_r²SCAN_eV": -0.01}], "in_r²SCAN": {"bader_charge_without_and_with_the_hole_e": [0.99, 0.29], "correction_for_the_hole's_images_already_included_eV": 0.0}}], "agreement_of_the_functionals": {"shifts_whose_sign_they_agree_on": 4, "shifts_whose_sign_they_disagree_on": 0, "their_mean_span": "0.04 eV, or 14% of the shifts' mean size"}, "clean_face's_top_atoms'_binding_energies_in_r²SCAN_eV": ["Si bonded to 4 Ni and Si, 0.0 Å deep: 98.99", "Ni bonded to 4 Si, 0.0 Å deep: 852.90", "Si bonded to 5 Ni, 0.0 Å deep: 99.49", "Ni bonded to 5 Si, 0.1 Å deep: 852.82", "Ni bonded to 6 Si, 1.4 Å deep: 853.49", "Si bonded to 6 Ni and Si, 1.7 Å deep: 99.35", "Ni bonded to 6 Si, 2.0 Å deep: 853.55"], "structure": {"about": "In Å, with z along the outward normal. The atoms with lines are numbered, and the rest of the species and the slab's nearest atoms follow.", "cell_ang": [[10.179, 0.0, 0.0], [0.0, 11.095, 0.0], [0.0, 0.0, 22.0]], "atoms": ["W1 0.00 0.00 0.00", "O2 1.86 -2.50 -0.98", "O3 -0.10 3.04 -1.00", "C4 0.86 -1.68 -1.07", "C5 -2.26 -0.49 -0.49", "O6 2.83 0.38 1.30", "C7 -0.82 1.34 1.29", "Ni8 -1.81 0.16 -2.20", "Si9 -0.19 -1.46 -2.58", "Si10 -0.17 3.99 -2.50", "Si11 2.26 -3.49 -2.45", "O -3.13 -0.94 0.12", "C 0.11 1.78 -1.02", "C -0.46 -1.40 1.41", "O -0.75 -2.18 2.20", "C 1.78 0.24 0.85", "O -1.23 2.13 2.01", "Ni 0.74 0.72 -2.44", "Ni 0.65 -5.03 -2.69", "Ni -1.90 5.41 -2.64", "Ni -1.77 -2.18 -4.06", "Ni 0.78 -2.85 -4.17", "Ni 0.82 2.67 -4.14", "Si -0.90 1.19 -4.07", "Ni 3.31 -2.18 -4.06", "Ni -1.74 3.36 -4.14", "Ni 3.21 -5.63 -2.63", "Si -2.84 2.29 -2.49", "Si -3.31 -0.56 -4.02", "Si 1.63 -0.65 -4.10", "Si 1.68 4.81 -4.15", "Si 4.23 -4.32 -4.08", "Ni -4.41 0.70 -2.58", "Si 2.59 2.13 -2.58", "Si -0.17 -1.59 -5.81", "Si -0.91 -4.34 -4.13", "Si -2.71 7.51 -2.49", "Si -0.16 3.95 -5.81", "Ni 3.26 -0.01 -2.67", "Si 2.40 -3.42 -5.79", "Si 4.94 -1.43 -2.57"]}, "run_times": ["the ground state of a slab in VASP, in PBEsol and then RPBE and then r²SCAN (93 atoms): 1,758 s on 16 vCPUs (AMD EPYC).", "a core hole of a slab in VASP, in PBEsol and then RPBE and then r²SCAN, 11 runs (93 atoms): 1,798 to 3,649 s each on 16 vCPUs (AMD EPYC, Intel Xeon)."]}